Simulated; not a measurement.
{"formula": "MoPd12Au3", "space_group": "P4/mmm", "property": "Bader charges", "method": {"name": "r²SCAN, with Bader's analysis of the density", "program": "our DFT code", "known_error": "In our tests on over 100 crystals, our DFT code's and VASP's mean charges of an element differed by 0.01 e in the median, and by about 0.3 e at most, in perchlorates, where our DFT code's match a calculation with all the electrons."}, "notes": ["Sites are numbered by element in the order of the structure's list, and are given only where an element's atoms differ by 0.05 e or more.", "A Bader charge is not an oxidation state: in a salt it's usually smaller, and in an alloy it also counts how the atoms share the space.", "Our own script averages the atoms' charges, and gives any maximum of the density on a bond between two like atoms of a non-metal or metalloid to those atoms.", "Electrons between the atoms, as in an electride, count as an atom's unless the density has a maximum there.", "The values leave out spin–orbit coupling."], "caution": "The crystal's structure or ground state is in some doubt; see the notes after the results.", "structure": {"cell": {"a": 3.944, "c": 15.807}, "sites": [["Mo", "1a", 0, 0, 0], ["Pd", "1c", 0.5, 0.5, 0], ["Pd", "1d", 0.5, 0.5, 0.5], ["Pd", "2h", 0.5, 0.5, 0.2465], ["Pd", "4i", 0, 0.5, 0.1176], ["Pd", "4i", 0, 0.5, 0.3741], ["Au", "1b", 0, 0, 0.5], ["Au", "2g", 0, 0, 0.2479]], "relaxed_in": "r²SCAN", "starting_structure": "a calculated one from the Alexandria database"}, "values": {"mean_charges_e": {"Mo": 1.11, "Pd": -0.05, "Au": -0.18}, "charges_of_unlike_sites_e": {"Pd1": -0.26, "Pd2": 0.05, "Pd3": 0.03, "Pd4": -0.15, "Pd5": 0.05, "Au1": -0.14, "Au2": -0.19}, "mean_basin_volumes_Å3": {"Mo": 13.2, "Pd": 15.1, "Au": 17.3}}, "ground_state": {"method": "r²SCAN", "program": "our DFT code", "energy_above_hull_meV_per_atom": 21, "magnetic_order": "ferrimagnetic", "kind_of_order_is_decided_in_this_method": false}, "notes_on_the_results": {"notes": ["The remaining notes are on the crystal's structure and ground state.", "The magnetic order is undecided, since the lowest states are too close to rank with confidence. DFT often gives a metal weak moments that the real one lacks, so this one's may not be real."]}, "run_times": {"this_property": ["Our DFT code, r²SCAN single point with Bader charges (16 atoms, 1,152 k-points, spin-polarised): 4.1 min on 16 vCPUs (Intel Xeon)."]}}